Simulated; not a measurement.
{"formula": "Ba2In3Ge2", "space_group": "C2/m", "property": "plasma frequency and Fermi velocity", "method": {"name": "r²SCAN", "program": "The DFT code and BoltzTraP2 26.3.1", "known_error": "In our tests on 28 metals, its plasma frequencies missed the measured ones by 13% in the median and were mostly too high, most of all in the magnets Fe and FeSn, at 1.7 and 2.6 times the measured."}, "notes": ["BoltzTraP2 interpolated the bands from 2101 irreducible k-points. The sums over the Fermi surface are at 300 K, without spin–orbit coupling. The plasma frequency is Drude's, unscreened. All electrons are taken to have one mean free path λ, which isn't calculated. Correlations that make electrons heavier are left out."], "values": {"plasma_frequency_eV": 3.36, "rms_fermi_velocity_1e5_m_per_s": 5.75, "resistivity_times_mean_free_path_1e-16_ohm_m2": 27.8, "lowest_plasma_frequency_eV": 3.1, "highest_plasma_frequency_eV": 3.81, "resistivity_times_mean_free_path_along_best_axis_1e-16_ohm_m2": 21.9, "resistivity_times_mean_free_path_along_worst_axis_1e-16_ohm_m2": 33.4}, "structure": {"cell": {"a": 11.78, "b": 4.737, "c": 7.538, "beta": 99.65}, "sites": [["Ba", "4i", 0.3681, 0, 0.6653], ["In", "2a", 0, 0, 0], ["In", "4i", 0.3246, 0, 0.1306], ["Ge", "4i", 0.0755, 0, 0.6391]], "relaxed_in": "r²SCAN", "starting_structure": "a calculated one from the Alexandria database"}, "ground_state": {"method": "r²SCAN", "program": "dft", "energy_above_hull_meV_per_atom": 139, "magnetic_order": "none"}, "notes_on_the_results": {"notes": ["The plasma frequency is 3.81 eV at 8° from the normal to the ab plane, 3.12 along b and 3.10 at 8° from a, with a root mean square of 3.36. On their own k-mesh, these sums have 0.39 states per eV and atom at the Fermi level.", "The resistivity times λ is 21.9 × 10⁻¹⁶ Ω m² at 5° from the normal to the ab plane, 30.9 along b and 33.4 at 5° from a, with a harmonic mean of 27.8."]}, "run_times": {"this_property": ["r²SCAN single point with band energies, 7 runs (7 atoms, 240 k-points): from 18 s (bands at 300 k-points) to 75 s (bands at 2,101 k-points) on 16 vCPUs (Intel Xeon), summing to 3.8 min.", "BoltzTraP2, band interpolation and Boltzmann transport, 4 runs (7 atoms, 5 bands): from 4 s (300 irreducible k-points) to 16 s (2,101 irreducible k-points) on 4 vCPUs (AMD EPYC), summing to 32 s.", "Together these used 63 vCPU-minutes."]}}